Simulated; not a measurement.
{"formula": "AgPdF3", "space_group": "P2_1/m", "property": "phonon spectrum", "method": {"name": "harmonic phonons by finite displacements in r²SCAN", "program": "The DFT code for the forces and phonopy 4.13 for the interpolation, with our own scripts for the force constants and sums", "known_error": "In our tests of r²SCAN on insulators without moments, the highest optical frequency at Γ, without any longitudinal shift, was typically 1.3% from the measured one (91 crystals) and the entropy at 298 K 1.2% (62), with nine in ten within about 6 and 4%, but one soft polar mode was 30% too low."}, "notes": ["The force constants are from frozen waves at 8 distinct wavevectors, on a superlattice that is at least 8 Å across.", "The LO–TO splitting is from Born charges and ε∞ found by perturbation theory with r²SCAN.", "The optical frequencies at Γ are without the shift of the longitudinal modes.", "The sums over the modes are given whether or not the crystal survives to each temperature, and leave out anharmonicity and thermal expansion.", "An instability between the calculated wavevectors could be missed, as could a weak one to a uniform strain.", "The Debye temperature is that of a Debye spectrum with the same mean frequency, and can lie far from the usual one, which rests on the sound waves.", "The dispersion's lines are in the reciprocal axes of the conventional cell, and run from Γ up to the wave that doubles the primitive cell. A point with * is interpolated, which is least sure for the lowest branches, and can make a real mode imaginary. At ζ = 0 the longitudinal modes have their shift for that direction. On a superlattice under 10 Å across, a low mode with * can be off by half or more, as one was in our test of HfVGe. Here the interpolation may well make the lowest modes too soft.", "Wavevectors q are in the reciprocal axes of the conventional cell.", "The remaining notes are on the crystal's structure and ground state.", "r²SCAN puts Cu's and Ag's filled d levels too high, so such a compound's gap is typically 1 to 2 eV too narrow, and can close."], "caution": "Some of these results are doubtful; see the notes after them.", "values": {"has_imaginary_modes": false, "highest_frequency_cm-1": 579, "optical_frequencies_at_gamma_cm-1": [46, 83, 92, 105, 108, 108, 114, 121, 121, 127, 152, 177, 188, 193, 202, 254, 260, 265, 290, 333, 448, 458, 489, 494, 500, 506, 513], "highest_longitudinal_frequency_at_gamma_cm-1": 579, "frequencies_at_zone_boundary_cm-1": {"q = (1/2, 0, 1/2)": [29, 37, 56, 59, 60, 76, 89, 94, 110, 117, 119, 128, 131, 134, 169, 180, 211, 214, 252, 264, 270, 296, 337, 431, 456, 503, 503, 505, 508, 517], "q = (0, 0, 1/2)": [41, 65, 67, 68, 69, 79, 90, 92, 96, 104, 112, 112, 142, 162, 175, 205, 210, 217, 253, 255, 263, 293, 339, 433, 456, 480, 484, 502, 527, 552], "q = (1/2, 0, 0)": [43, 54, 68, 70, 76, 82, 94, 99, 105, 114, 118, 118, 133, 160, 168, 202, 205, 219, 250, 256, 265, 297, 335, 432, 456, 481, 485, 504, 526, 547], "q = (1/2, 1/2, 0)": [44, 44, 61, 61, 68, 68, 102, 102, 107, 107, 127, 127, 141, 141, 193, 193, 207, 207, 255, 255, 271, 271, 394, 394, 466, 466, 499, 499, 536, 536], "q = (0, 1/2, 0)": [44, 44, 50, 50, 82, 82, 98, 98, 99, 99, 119, 119, 142, 142, 194, 194, 201, 201, 244, 244, 277, 277, 395, 395, 489, 489, 503, 503, 509, 509], "q = (0, 1/2, 1/2)": [45, 45, 55, 55, 75, 75, 87, 87, 104, 104, 133, 133, 139, 139, 198, 198, 206, 206, 253, 253, 271, 271, 395, 395, 466, 466, 499, 499, 538, 538], "q = (1/2, 1/2, 1/2)": [54, 54, 67, 67, 74, 74, 76, 76, 93, 93, 122, 122, 134, 134, 190, 190, 212, 212, 246, 246, 281, 281, 396, 396, 473, 473, 510, 510, 514, 514]}, "dispersion_cm-1": {"(ζ, 0, 0)": {"ζ = 0": [0, 0, 0, 46, 83, 105, 106, 108, 108, 114, 121, 124, 127, 152, 178, 188, 193, 205, 254, 260, 265, 290, 333, 448, 460, 489, 494, 500, 506, 548], "ζ = 1/4*": [30, 34, 36, 63, 86, 91, 101, 102, 105, 112, 118, 122, 143, 147, 173, 197, 204, 205, 255, 259, 263, 292, 335, 439, 458, 483, 490, 505, 517, 548], "ζ = 1/2": [43, 54, 68, 70, 76, 82, 94, 99, 105, 114, 118, 118, 133, 160, 168, 202, 205, 219, 250, 256, 265, 297, 335, 432, 456, 481, 485, 504, 526, 547]}, "(0, ζ, 0)": {"ζ = 0": [0, 0, 0, 46, 83, 92, 106, 108, 108, 119, 121, 125, 127, 152, 177, 188, 194, 202, 254, 260, 272, 290, 333, 448, 458, 489, 494, 501, 513, 533], "ζ = 1/4*": [21, 25, 43, 56, 78, 85, 90, 102, 108, 114, 122, 122, 129, 165, 171, 195, 196, 202, 248, 255, 271, 285, 354, 431, 474, 491, 493, 503, 511, 525], "ζ = 1/2": [44, 44, 50, 50, 82, 82, 98, 98, 99, 99, 119, 119, 142, 142, 194, 194, 201, 201, 244, 244, 277, 277, 395, 395, 489, 489, 503, 503, 509, 509]}, "(0, 0, ζ)": {"ζ = 0": [0, 0, 0, 46, 83, 95, 105, 108, 108, 114, 121, 127, 135, 152, 177, 188, 193, 205, 254, 260, 265, 293, 333, 448, 461, 489, 494, 500, 506, 548], "ζ = 1/4*": [27, 34, 51, 58, 79, 92, 96, 97, 101, 105, 112, 128, 148, 150, 176, 199, 202, 207, 254, 260, 262, 293, 337, 440, 458, 482, 489, 503, 518, 551], "ζ = 1/2": [41, 65, 67, 68, 69, 79, 90, 92, 96, 104, 112, 112, 142, 162, 175, 205, 210, 217, 253, 255, 263, 293, 339, 433, 456, 480, 484, 502, 527, 552]}}, "density_of_states": {"bin_width_cm-1": 40, "percent_of_modes": [3, 15, 19, 9, 6, 8, 11, 3, 2, 1, 3, 5, 11, 5, 0]}, "mean_frequency_cm-1": 230, "mean_frequency_by_element_cm-1": {"Ag": 90, "Pd": 191, "F": 290}, "debye_temperature_of_the_mean_frequency_K": 442, "widest_gap_cm-1": 36, "branch_groups": [{"branches": 18, "range_cm-1": [0, 219], "kinetic_energy_percent": {"F": 41, "Ag": 33, "Pd": 26}}, {"branches": 4, "range_cm-1": [243, 297], "kinetic_energy_percent": {"F": 93}}, {"branches": 2, "range_cm-1": [333, 448], "kinetic_energy_percent": {"F": 94}}, {"branches": 6, "range_cm-1": [455, 579], "kinetic_energy_percent": {"F": 84, "Pd": 16}}], "zero_point_energy_meV_per_atom": 42.8, "vibrational_free_energy_meV_per_atom": {"50 K": 42, "100 K": 38, "200 K": 20, "298 K": -8, "600 K": -133, "1000 K": -357}, "vibrational_entropy_J_per_K_mol_atoms": {"50 K": 4.5, "100 K": 11.6, "200 K": 22.9, "298 K": 31.2, "600 K": 47.3, "1000 K": 59.8}, "isochoric_heat_capacity_J_per_K_mol_atoms": {"50 K": 7.3, "100 K": 13.3, "200 K": 19.2, "298 K": 21.8, "600 K": 24.0, "1000 K": 24.6}, "isochoric_specific_heat_at_298_K_J_per_g_K": 0.402, "mean_on_site_force_constant_N_per_m": {"Ag": 64, "Pd": 377, "F": 122}, "rms_displacement_along_one_axis_at_298_K_Å": null, "rms_displacement_along_one_axis_at_0_K_Å": null, "rms_displacement_by_axis_at_298_K_Å": null}, "structure": {"cell": {"a": 4.33, "b": 6.733, "c": 4.87, "beta": 96.83}, "sites": [["Ag", "2e", 0.3366, 0.25, 0.413], ["Pd", "2a", 0, 0, 0], ["F", "2e", 0.8316, 0.25, 0.8203], ["F", "4f", 0.2878, 0.5182, 0.7202]], "relaxed_in": "r²SCAN", "starting_structure": "a calculated one from the Alexandria database"}, "ground_state": {"method": "r²SCAN", "program": "dft", "energy_above_hull_meV_per_atom": 7, "magnetic_order": "none"}, "notes_on_the_results": {"notes": ["No mode is imaginary at the wavevectors that were calculated. Between them the interpolation dips to 4i cm⁻¹ in a few modes, which is probably its own error. Calculated directly at q = (1/8, 0, −1/8), where it gave 4i, the lowest mode is 8 cm⁻¹.", "The zone's boundary is listed only where a wave doubles the cell. The softest mode there has 44% of its kinetic energy on Ag, 38% on Pd and 19% on F.", "The displacements are unsettled and may be far off, and the sums at 50 to 200 K are less sure than the rest, since they rest on the longest waves, which the interpolation makes too soft."]}, "run_times": {"this_property": ["r²SCAN single point, 93 runs: from 12 s (10 atoms, 480 k-points) to 2.8 min (80 atoms, 48 k-points) on 16 vCPUs (AMD EPYC), summing to 65 min.", "r²SCAN DFPT permittivity and Born charges with their ground state (10 atoms, 252 k-points, further k-points of its own for the field's response): 67 s on 16 vCPUs (AMD EPYC).", "phonopy, phonon spectrum and thermal properties from given force constants (10 atoms): 2 s on 4 vCPUs (AMD EPYC).", "phonopy, phonon density of states from given force constants (10 atoms): 3 s on 4 vCPUs (AMD EPYC).", "phonopy, phonon dispersion from given force constants (10 atoms): 2 s on 4 vCPUs (AMD EPYC).", "Together these used 18 vCPU-hours."]}}